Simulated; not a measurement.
{"formula": "TiSn2O6", "space_group": "P4_2/mnm", "property": "refractive index and optical absorption", "method": {"name": "r²SCAN by independent particles, moved to HSE06's gap, without excitons, local fields, phonons or spin–orbit coupling", "program": "dft", "known_error": "In our tests on 54 crystals with direct gaps over 1.2 eV, it missed the refractive index measured below the gap by 3% on average, while Abbe numbers were about a quarter too high, and absorption near the edge was often only half the measured."}, "notes": ["The onsets share the error of HSE06's gap. In our tests on 25 oxides of early transition metals to which it gave 2 to 4 eV, HSE06 missed the measured gap, mostly an edge of absorption, by 0.4 eV on average, and was usually too wide.", "The remaining notes are on the crystal's structure and ground state.", "The gap in r²SCAN is typically 20 to 30% too narrow, by our tests."], "structure": {"cell": {"a": 4.704, "c": 9.383}, "sites": [["Ti", "2a", 0, 0, 0], ["Sn", "4e", 0, 0, 0.3338], ["O", "4f", 0.2971, 0.2971, 0], ["O", "8j", 0.3089, 0.3089, 0.3396]], "relaxed_in": "r²SCAN", "starting_structure": "a calculated one from the Open Quantum Materials Database"}, "values": {"refractive_index_at_long_wavelengths": 2.08, "electronic_permittivity": 4.32, "refractive_index_at_589_nm": 2.13, "refractive_index_at_589_nm_by_polarisation": {"across c": 2.09, "along c": 2.22}, "birefringence_at_long_wavelengths": 0.118, "birefringence_at_589_nm": 0.123, "abbe_number": 27, "onset_of_direct_absorption_at_1_per_μm_eV": 4.43, "onset_above_band_gap_eV": 0.89, "onset_of_direct_absorption_at_10_per_μm_eV": 5.08, "direct_absorption_at_589_nm_per_μm": 0, "efficiency_of_an_ideal_solar_cell_0.5_μm_thick_by_direct_absorption_percent": 0.0}, "ground_state": {"method": "r²SCAN", "program": "dft", "energy_above_hull_meV_per_atom": 33, "magnetic_order": "none"}, "notes_on_the_results": {"notes": ["Every transition is moved up by 1.31 eV, which makes the least direct gap 3.54 eV, as in HSE06. That is also its band gap.", "The transition across r²SCAN's least direct gap, at Γ, is forbidden or nearly so: its Kane energy 2|p|²/m is under 0.01 eV. The first transition at that point whose mean Kane energy is 1 eV or more lies 1.93 eV higher.", "Direct absorption that is under 1 per μm, but can still matter in a thick piece, begins at the least direct gap of 3.54 eV.", "Some polarisation reaches 1 per μm at 4.37 eV, and at 4.71 eV all of them do, a spread of 0.33 eV. By axis, it is first reached at 4.37 eV across c and 4.71 eV along c.", "Up to 11 eV, the mean ε₂, smoothed, has peaks of 8.3 at 5.6 eV and 5.1 at 8.9 eV."]}, "run_times": {"this_property": ["HSE06 single point with band energies (18 atoms, 75 k-points, bands at 2 k-points): 59 s on 16 vCPUs (AMD EPYC).", "r²SCAN single point with independent-particle optics, 2 runs (18 atoms, 72 k-points): 12 s (1 k-point for the optics, 35 empty bands) and 1.9 min (58 empty bands) on 4 vCPUs (AMD EPYC).", "Together these used 24 vCPU-minutes."]}}